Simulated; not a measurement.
{"formula": "Y2Pd2Ga", "space_group": "Immm", "property": "plasma frequency and Fermi velocity", "method": {"name": "r²SCAN", "program": "The DFT code and BoltzTraP2 26.3.1", "known_error": "In our tests on 28 metals, its plasma frequencies missed the measured ones by 13% in the median and were mostly too high, most of all in the magnets Fe and FeSn, at 1.7 and 2.6 times the measured."}, "notes": ["BoltzTraP2 interpolated the bands from 320 irreducible k-points. The sums over the Fermi surface are at 300 K, without spin–orbit coupling. The plasma frequency is Drude's, unscreened. All electrons are taken to have one mean free path λ, which isn't calculated. Correlations that make electrons heavier are left out."], "caution": "The crystal's structure or ground state is in some doubt; see the notes after the results.", "structure": {"cell": {"a": 4.357, "b": 5.652, "c": 8.389}, "sites": [["Y", "4i", 0, 0, 0.2983], ["Pd", "4g", 0, 0.2616, 0], ["Ga", "2b", 0, 0.5, 0.5]], "relaxed_in": "r²SCAN", "starting_structure": "a calculated one from the Alexandria database"}, "values": {"plasma_frequency_eV": 4.08, "rms_fermi_velocity_1e5_m_per_s": 4.96, "resistivity_times_mean_free_path_1e-16_ohm_m2": 16.1, "lowest_plasma_frequency_eV": 2.55, "highest_plasma_frequency_eV": 5.25, "resistivity_times_mean_free_path_along_best_axis_1e-16_ohm_m2": 11.2, "resistivity_times_mean_free_path_along_worst_axis_1e-16_ohm_m2": 32.4}, "ground_state": {"method": "r²SCAN", "program": "dft", "energy_above_hull_meV_per_atom": 37, "magnetic_order": "none"}, "notes_on_the_results": {"notes": ["The plasma frequency is 5.25 eV along a, 3.98 along c and 2.55 along b, with a root mean square of 4.08. On their own k-mesh, these sums have 0.54 states per eV and atom at the Fermi level.", "The resistivity times λ is 11.2 × 10⁻¹⁶ Ω m² along a, 15.0 along c and 32.4 along b, with a harmonic mean of 16.1.", "The remaining notes are on the crystal's structure and ground state.", "Learned potentials relaxed some other structures of this formula and put them higher, and DFT didn't calculate them, so one may still be lower."]}, "run_times": {"this_property": ["r²SCAN single point with band energies, 3 runs (5 atoms, 576 k-points): from 16 s (bands at 136 k-points) to 23 s (bands at 320 k-points) on 4 vCPUs (AMD EPYC), summing to 61 s.", "BoltzTraP2, band interpolation and Boltzmann transport, 2 runs (5 atoms): 5 s (4 bands, 136 irreducible k-points) and 5 s (5 bands, 320 irreducible k-points) on 4 vCPUs (AMD EPYC).", "Together these used 4.7 vCPU-minutes."]}}